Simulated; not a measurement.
{"formula": "Co2P5O15", "space_group": "P2/c", "property": "Bader charges", "method": {"name": "r²SCAN+U (U = 2.3 eV on Co), with Bader's analysis of the density", "program": "our DFT code", "known_error": "In our tests on over 100 crystals, our DFT code's and VASP's mean charges of an element differed by 0.01 e in the median, and by about 0.3 e at most, in perchlorates, where our DFT code's match a calculation with all the electrons."}, "notes": ["Sites are numbered by element in the order of the structure's list, and are given only where an element's atoms differ by 0.05 e or more.", "A Bader charge is not an oxidation state: in a salt it's usually smaller, and in an alloy it also counts how the atoms share the space.", "Our own script averages the atoms' charges, and gives any maximum of the density on a bond between two like atoms of a non-metal or metalloid to those atoms.", "Electrons between the atoms, as in an electride, count as an atom's unless the density has a maximum there.", "The remaining notes are on the crystal's structure and ground state.", "r²SCAN+U can choose the wrong magnetic order, or give one to a crystal that really has none."], "caution": "The crystal's structure or ground state is in some doubt; see the notes after the results.", "structure": {"cell": {"a": 5.236, "b": 7.953, "c": 13.302, "beta": 106.39}, "sites": [["Co", "4g", 0.0764, 0.21, 0.4727], ["P", "2e", 0, 0.4267, 0.25], ["P", "4g", 0.3554, 0.3242, 0.8916], ["P", "4g", 0.5097, 0.018, 0.3593], ["O", "2f", 0.5, 0.099, 0.25], ["O", "4g", 0.0669, 0.3351, 0.1633], ["O", "4g", 0.1607, 0.3022, 0.9531], ["O", "4g", 0.2001, 0.0099, 0.5838], ["O", "4g", 0.2468, 0.4489, 0.7965], ["O", "4g", 0.3556, 0.125, 0.4115], ["O", "4g", 0.3586, 0.1546, 0.8253], ["O", "4g", 0.3636, 0.3679, 0.5531]], "relaxed_in": "r²SCAN+U (U = 2.3 eV on Co)", "starting_structure": "a calculated one from the Materials Project"}, "values": {"mean_charges_e": {"Co": 1.74, "P": 3.89, "O": -1.53}, "charges_of_unlike_sites_e": {"O1": -1.6, "O2": -1.5, "O3": -1.48, "O4": -1.5, "O5": -1.6, "O6": -1.51, "O7": -1.6, "O8": -1.48}, "mean_basin_volumes_Å3": {"Co": 8.5, "P": 2.8, "O": 15.5}}, "ground_state": {"method": "r²SCAN+U", "program": "our DFT code", "energy_above_hull_meV_per_atom": 29, "magnetic_order": "antiferromagnetic", "kind_of_order_is_decided_in_this_method": false}, "notes_on_the_results": {"notes": ["The remaining notes are on the crystal's structure and ground state.", "The magnetic order is undecided, since the lowest states are too close to rank with confidence.", "The ground state's Fermi level lies about 0.2 eV above a gap of about 0.5 eV, with 2 electrons between them for every 44 atoms, and about 0.2 eV below a gap of about 2.3 eV, with 2 holes between them for every 44 atoms. A functional without exact exchange, or a high symmetry, can spread out a carrier that the real crystal traps.", "The crystal comes out as a metal with its U, which suits insulators: a U favours moments, and an order of charges or orbitals that would open a gap can be missed."]}, "run_times": {"this_property": ["Our DFT code, r²SCAN+U single point with Bader charges (44 atoms, 168 k-points, spin-polarised): 5.8 min on 16 vCPUs (AMD EPYC)."]}}